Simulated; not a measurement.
{"formula": "K2InNpO6", "space_group": "Fm-3m", "property": "electric field gradients and quadrupole couplings", "method": {"name": "r²SCAN", "program": "dft", "known_error": "In our tests on 74 crystals, 83 quadrupole couplings of various elements lay typically 10% from the measured ones, and within 25% four times in five, though small ones can be far off."}, "notes": ["The gradients are for atoms at rest. Vzz is the tensor's principal value of largest size. A coupling is the size of eQVzz/h, for the isotope's tabulated quadrupole moment Q (Stone, IAEA, INDC(NDS)-0833, 2021).", "Spin–orbit coupling is left out, which can move the gradients at and beside In and Np. In our tests it moved some heavy elements' by next to nothing, and Bi's in Bi₂Se₃ by over half.", "The remaining notes are on the crystal's structure and ground state.", "Where empty 5f levels set the gap, that in r²SCAN can be far narrower than a hybrid functional's, and we haven't tested it against measurement.", "With spin–orbit coupling a gap in r²SCAN is usually too narrow, so it needn't be nearer the real one than the gap without."], "values": {"sites": {"K": {"Vzz_1e21_V_per_m2": 0.0}, "In": {"Vzz_1e21_V_per_m2": 0.0}, "Np": {"Vzz_1e21_V_per_m2": 0.0}, "O": {"Vzz_1e21_V_per_m2": 6.47, "asymmetry": 0.0, "Vzz_axis": "along ⟨100⟩ (along its bonds to In and Np)", "isotope": "17O", "quadrupole_coupling_size_MHz": 4.01, "highest_NQR_line_MHz": 1.2}}}, "structure": {"cell": {"a": 8.348}, "sites": [["K", "8c", 0.25, 0.25, 0.25], ["In", "4a", 0, 0, 0], ["Np", "4b", 0.5, 0.5, 0.5], ["O", "24e", 0.2589, 0, 0]], "relaxed_in": "r²SCAN", "starting_structure": "a calculated one from the Alexandria database"}, "ground_state": {"method": "r²SCAN", "program": "dft", "energy_above_hull_meV_per_atom": 36, "magnetic_order": "none"}, "notes_on_the_results": {"notes": ["Among the atoms of O, Vzz lies along 3 different directions.", "By Löwdin's projections, O's p orbital along the axis of Vzz holds 1.48 electrons, and the two across it 1.68 each on average. These counts move charge from anions to cations, so they compare only between sites with like neighbours, and to about 0.03 electron. In our tests such counts followed large changes of a gradient, but not always those of about 10%."]}, "run_times": {"this_property": ["r²SCAN single point with electric field gradients (10 atoms, 7×7×7 k-mesh): 9 s on 4 vCPUs (Intel Xeon).", "r²SCAN single point (10 atoms, 7×7×7 k-mesh): 10 s on 4 vCPUs (Intel Xeon).", "Together these used 76 vCPU-seconds."]}}